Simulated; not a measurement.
{"formula": "BaCaPd2In2", "space_group": "P-3m1", "property": "plasma frequency and Fermi velocity", "method": {"name": "r²SCAN", "program": "The DFT code and BoltzTraP2 26.3.1", "known_error": "In our tests on 28 metals, its plasma frequencies missed the measured ones by 13% in the median and were mostly too high, most of all in the magnets Fe and FeSn, at 1.7 and 2.6 times the measured."}, "notes": ["BoltzTraP2 interpolated the bands from 419 irreducible k-points. The sums over the Fermi surface are at 300 K, without spin–orbit coupling. The plasma frequency is Drude's, unscreened. All electrons are taken to have one mean free path λ, which isn't calculated. Correlations that make electrons heavier are left out."], "values": {"plasma_frequency_eV": 4.17, "rms_fermi_velocity_1e5_m_per_s": 5.26, "resistivity_times_mean_free_path_1e-16_ohm_m2": 16.7, "lowest_plasma_frequency_eV": 2.6, "highest_plasma_frequency_eV": 4.77, "resistivity_times_mean_free_path_along_best_axis_1e-16_ohm_m2": 13.8, "resistivity_times_mean_free_path_along_worst_axis_1e-16_ohm_m2": 28.9}, "structure": {"cell": {"a": 4.822, "c": 7.906}, "sites": [["Ba", "1a", 0, 0, 0], ["Ca", "1b", 0, 0, 0.5], ["Pd", "2d", "1/3", "2/3", 0.3213], ["In", "2d", "1/3", "2/3", 0.6913]], "relaxed_in": "r²SCAN", "starting_structure": "a calculated one from the Alexandria database"}, "ground_state": {"method": "r²SCAN", "program": "dft", "energy_above_hull_meV_per_atom": 49, "magnetic_order": "none"}, "notes_on_the_results": {"notes": ["The plasma frequency is 4.77 eV in the ab plane and 2.60 along c, with a root mean square of 4.17. On their own k-mesh, these sums have 0.64 states per eV and atom at the Fermi level.", "The resistivity times λ is 13.8 × 10⁻¹⁶ Ω m² in the ab plane and 28.9 along c, with a harmonic mean of 16.7."]}, "run_times": {"this_property": ["r²SCAN single point with band energies, 2 runs (6 atoms, 320 k-points): 17 s (bands at 173 k-points) and 27 s (bands at 69 k-points) on 4 vCPUs (Intel Xeon).", "r²SCAN single point with band energies, 3 runs (6 atoms, 320 k-points): from 6 s to 29 s (both of those: bands at 320 k-points) on 16 vCPUs, summing to 47 s.", "BoltzTraP2, band interpolation and Boltzmann transport, 3 runs (6 atoms, 5 bands): from 6 s (69 irreducible k-points) to 7 s (419 irreducible k-points) on 4 vCPUs (AMD EPYC), summing to 19 s.", "Together these used 17 vCPU-minutes."]}}